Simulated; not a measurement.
{"formula": "Y2MgHfN", "space_group": "P4/mmm", "property": "electric field gradients and quadrupole couplings", "method": {"name": "r²SCAN", "program": "dft", "known_error": "In our tests on 74 crystals, 83 quadrupole couplings of various elements lay typically 10% from the measured ones, and within 25% four times in five, though small ones can be far off."}, "notes": ["The gradients are for atoms at rest. Vzz is the tensor's principal value of largest size. A coupling is the size of eQVzz/h, for the isotope's tabulated quadrupole moment Q (Stone, IAEA, INDC(NDS)-0833, 2021).", "Spin–orbit coupling is left out, which can move the gradients at and beside Hf. In our tests it moved some heavy elements' by next to nothing, and Bi's in Bi₂Se₃ by over half."], "caution": "Some of these results are doubtful; see the notes after them.", "values": {"sites": {"Y": {"Vzz_1e21_V_per_m2": -9.63, "asymmetry": 0.34}, "Mg": {"Vzz_1e21_V_per_m2": 0.12, "asymmetry": 0.0, "isotope": "25Mg", "quadrupole_coupling_size_MHz": 0.598, "highest_NQR_line_MHz": 0.179}, "Hf": {"Vzz_1e21_V_per_m2": -60.5, "asymmetry": 0.0, "isotope": "177Hf", "quadrupole_coupling_size_MHz": 4929, "highest_NQR_line_MHz": 1056}, "N": {"Vzz_1e21_V_per_m2": -2.26, "asymmetry": 0.0, "Vzz_axis": "along c (towards a neighbouring Hf)", "isotope": "14N", "quadrupole_coupling_size_MHz": 1.12, "highest_NQR_line_MHz": 0.839}}}, "structure": {"cell": {"a": 4.922, "c": 4.39}, "sites": [["Y", "2e", 0, 0.5, 0.5], ["Mg", "1a", 0, 0, 0], ["Hf", "1c", 0.5, 0.5, 0], ["N", "1d", 0.5, 0.5, 0.5]], "relaxed_in": "r²SCAN", "starting_structure": "a calculated one from the Alexandria database"}, "ground_state": {"method": "r²SCAN", "program": "dft", "energy_above_hull_meV_per_atom": 105, "magnetic_order": "none"}, "notes_on_the_results": {"notes": ["By Löwdin's projections, N's p orbital along the axis of Vzz holds 1.47 electrons, and the two across it 1.39 each on average. These counts move charge from anions to cations, so they compare only between sites with like neighbours, and to about 0.03 electron. In our tests an imbalance of under 0.2 electron followed the gradient poorly.", "At Y, Mg and Hf, a coarser mesh of k-points may change the gradient by up to a quarter, or by 0.04 × 10²¹ V/m² where it is small."]}, "run_times": {"this_property": ["r²SCAN single point with electric field gradients, 2 runs (5 atoms): 28 s (1,620 k-points) and 50 s (3,718 k-points) on 4 vCPUs (Intel Xeon).", "r²SCAN single point (5 atoms, 784 k-points): 14 s on 4 vCPUs (Intel Xeon).", "Together these used 6.1 vCPU-minutes."]}}